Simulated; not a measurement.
{"formula": "Mn3CrO6", "space_group": "R-3", "property": "orbital make-up of the electronic states", "method": {"name": "r²SCAN+U (U = 1.7 eV on Mn and 1 eV on Cr), with Löwdin's projections of the states", "program": "our DFT code", "known_error": "In our tests on eleven compounds of Cr to Ni, VASP's U, which acts on other orbitals than our DFT code's, gave the d states 1 to 9 points more of the valence edge, in one made the lowest empty state another band's, and moved the d states' centre up by up to 0.4 eV and the anion's p down by up to 0.6 in the five where those were compared, while another choice of orbitals often changes a share by 10 to 60% of itself."}, "notes": ["Our DFT code projects the states on free atoms' orbitals, made orthogonal by Löwdin's method, and our own script averages over energy, so counts and shares are approximate.", "A shell's centre is the mean energy of the middle 80% of its filled states, over all its element's atoms, and its marks are the means around their 10% and 90% points. Its count includes its share of the bonds, so a formally empty shell has one too.", "What a shell has below the lowest energy that is counted, as in the 2s bands of N, O and F, is left out, so its count can be short.", "Energies are from the valence-band top, and states are counted down to −12 eV. A shell may have gaps between its marks, so its centre is a mean and needn't be a level. Weight in a distant band can pull a mark far out, and the centre too.", "The U lowers the filled states of the shell that it acts on and raises the empty ones, so these figures depend on its size.", "The shares of the highest filled and the lowest empty state are means over any states that are degenerate with them. Those within 0.3 eV can differ, since a flatter band nearby can outweigh that state.", "The rest of the states lies in shells that aren't named, such as most elements' outer s, or in no orbital, as between the atoms. Most metals' empty p shells aren't projected on, so their neighbours' counts and shares take in part of that weight.", "The remaining notes are on the crystal's structure and ground state.", "In our tests on oxides, the gap in r²SCAN with a U missed measured ones by 0.5 eV on average, and was about as often too wide as too narrow.", "r²SCAN+U can choose the wrong magnetic order, or give one to a crystal that really has none."], "caution": "The crystal's structure or ground state is in some doubt; see the notes after the results.", "structure": {"cell": {"a": 8.611, "c": 9.589}, "sites": [["Mn", "18f", 0.0376, 0.2796, 0.2011], ["Cr", "3a", 0, 0, 0], ["Cr", "3b", 0, 0, 0.5], ["O", "18f", 0.0028, 0.1983, 0.3929], ["O", "18f", 0.0035, 0.1804, 0.873]], "relaxed_in": "r²SCAN+U (U = 1.7 eV on Mn and 1 eV on Cr)", "starting_structure": "a calculated one from the Open Quantum Materials Database"}, "values": {"filled_shells": {"Mn 3d": {"electrons_per_atom": 4.9, "centre_eV": -4.04, "lower_mark_eV": -6.4, "upper_mark_eV": -1.6}, "Cr 3d": {"electrons_per_atom": 4.1, "centre_eV": -2.82, "lower_mark_eV": -6.1, "upper_mark_eV": -0.6}, "O 2p": {"electrons_per_atom": 5.1, "centre_eV": -4.04, "lower_mark_eV": -6.3, "upper_mark_eV": -1.5}}, "shares_within_0.3_eV_of_the_valence_band_top_percent": {"O 2p": 56, "Mn 3d": 26, "Cr 3d": 16, "the rest": 3}, "shares_within_0.3_eV_of_the_conduction_band_bottom_percent": {"Mn 3d": 47, "O 2p": 37, "Cr 3d": 9, "the rest": 7}, "shares_of_the_highest_filled_state_percent": {"O 2p": 57, "Mn 3d": 31, "Cr 3d": 8, "the rest": 4}, "shares_of_the_lowest_empty_state_percent": {"Mn 3d": 52, "O 2p": 34, "Cr 3d": 5, "the rest": 9}, "other_spins_edge_below_the_valence_band_top_eV": 1.57, "other_spins_edge_above_the_conduction_band_bottom_eV": 1.87, "top_and_bottom_have_opposite_spins": false}, "ground_state": {"method": "r²SCAN+U", "program": "our DFT code", "energy_above_hull_meV_per_atom": 67, "magnetic_order": "ferromagnetic"}, "notes_on_the_results": {"notes": ["The remaining notes are on the crystal's structure and ground state.", "The crystal lies 67 meV per atom above another structure of this formula, one from our own calculations in space group Ia-3.", "The electrons with a U may settle in several states, and this is the lowest that a search found in this cell."]}, "run_times": {"this_property": ["Our DFT code, r²SCAN+U single point with density of states (20 atoms, 5×5×5 k-mesh, 10×10×10 k-mesh for the density of states, spin-polarised): 52 s on 16 vCPUs (AMD EPYC)."]}}